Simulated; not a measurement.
{"formula": "Li4Sm3TbTe8", "space_group": "R-3m", "property": "effective masses", "method": {"name": "r²SCAN+rVV10 without spin–orbit coupling or phonons, as the bare bands' conductivity masses, averaged over each edge's carriers at 300 K", "program": "Our DFT code and BoltzTraP2 26.3.1", "known_error": "We have no test with 4f electrons in the core, and in our tests against HSE06 with spin–orbit coupling, r²SCAN's mean masses were 8% off for the electrons of 12 semiconductors and 13% off for the holes of nine, which were mostly too light."}, "notes": ["A carrier's mass is the harmonic mean over directions.", "The distance to the next band is the least at one k-point, among the states within 0.1 eV of the edge.", "Spin–orbit coupling on its heavy atoms can change the masses markedly.", "Real 4f levels, which are left out, can lie within the gap, and then take the place of a band edge.", "The calculated cell is nearly 4 copies of a smaller one. That folds the bands, so the next band can be the same one, brought from another wavevector.", "The remaining notes are on the crystal's structure and ground state.", "Sm and Tb are calculated as trivalent, with their 4f electrons held in the core, so those moments and levels are left out. Their PAW files are pslibrary's, regenerated with an added f projector that was set by agreement with VASP.", "Sm's empty 4f level may really lie below the conduction band, and narrow the gap.", "Without spin–orbit coupling, a narrow gap in r²SCAN+rVV10 of a compound of Sb, Te, Hg or Tl can be too wide as well as too narrow.", "With spin–orbit coupling a gap in r²SCAN+rVV10 is usually too narrow, so it needn't be nearer the real one than the gap without.", "The ground state's values with spin–orbit coupling are our DFT code's without it, plus the changes that VASP finds in r²SCAN, since our DFT code can't add it with our PAW files that hold 4f electrons in the core."], "caution": "The crystal's structure or ground state is in some doubt; see the notes after the results.", "structure": {"cell": {"a": 8.75, "c": 21.114}, "sites": [["Li", "3a", 0, 0, 0], ["Li", "9e", 0.5, 0, 0], ["Sm", "9d", 0.5, 0, 0.5], ["Tb", "3b", 0, 0, 0.5], ["Te", "6c", 0, 0, 0.2533], ["Te", "18h", 0.165, 0.835, 0.5859]], "relaxed_in": "r²SCAN+rVV10", "starting_structure": "a calculated one from the Alexandria database"}, "values": {"electron_mass_mₑ": 0.42, "electron_masses_by_direction_mₑ": {"in the ab plane": 0.39, "along c": 0.49}, "electron_density_of_states_mass_mₑ": 0.83, "effective_density_of_conduction_states_at_300_K_per_cm3": 1.9e+19, "distance_to_the_next_conduction_band_eV": 0.01, "hole_mass_mₑ": 0.54, "hole_masses_by_direction_mₑ": {"in the ab plane": 1.4, "along c": 0.24}, "hole_density_of_states_mass_mₑ": 1.2, "effective_density_of_valence_states_at_300_K_per_cm3": 3.1e+19, "distance_to_the_next_valence_band_eV": 0.03}, "ground_state": {"method": "r²SCAN+rVV10", "program": "our DFT code", "energy_above_hull_meV_per_atom": 0, "magnetic_order_without_4f_moments": "none"}, "notes_on_the_results": {"notes": ["The remaining notes are on the crystal's structure and ground state.", "The ground state's band edges weren't searched for again with spin–orbit coupling, so its gap with that may be too wide."]}, "run_times": {"this_property": ["Our DFT code, r²SCAN+rVV10 single point with band energies, 6 runs (16 atoms, 3×3×3 k-mesh): from 13 s (bands at 19 k-points) to 83 s (bands at 320 k-points) on 16 vCPUs (Intel Xeon), summing to 4.8 min.", "BoltzTraP2, band interpolation and Boltzmann transport (16 atoms, 6 bands, 603 irreducible k-points): 16 s on 4 vCPUs (Intel Xeon).", "Together these used 77 vCPU-minutes."]}}